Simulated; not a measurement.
{"formula": "K3In(AsO4)2", "space_group": "C2/m", "property": "orbital make-up of the electronic states", "method": {"name": "r²SCAN, with Löwdin's projections of the states", "program": "our DFT code", "known_error": "In our tests on 61 crystals, our DFT code and VASP agreed within 0.05 eV on a centre and 1 point on a share nine times in ten, but another choice of orbitals often changes a share by 10 to 60% of itself, and typically moves a centre by 0.1 eV, or by 0.3 for an early metal's d and 0.7 for a metal's p."}, "notes": ["Our DFT code projects the states on free atoms' orbitals, made orthogonal by Löwdin's method, and our own script averages over energy, so counts and shares are approximate.", "A shell's centre is the mean energy of the middle 80% of its filled states, over all its element's atoms, and its marks are the means around their 10% and 90% points. Its count includes its share of the bonds, so a formally empty shell has one too.", "What a shell has below the lowest energy that is counted, as in the 2s bands of N, O and F, is left out, so its count can be short.", "Energies are from the valence-band top, and states are counted down to −12 eV, or −17 for K 3p, In 5s and As 4s. A shell may have gaps between its marks, so its centre is a mean and needn't be a level. Weight in a distant band can pull a mark far out, and the centre too.", "The shares of the highest filled and the lowest empty state are means over any states that are degenerate with them. Those within 0.3 eV can differ, since a flatter band nearby can outweigh that state.", "These states are calculated without spin–orbit coupling, which would split In 5p.", "The remaining notes are on the crystal's structure and ground state.", "The gap in r²SCAN is typically 20 to 30% too narrow, by our tests."], "caution": "Some of these results are doubtful; see the notes after them.", "values": {"filled_shells": {"K 3p": {"electrons_per_atom": 6.0, "centre_eV": -11.38, "lower_mark_eV": -11.7, "upper_mark_eV": -11.2}, "In 5s": {"electrons_per_atom": 0.5, "centre_eV": -5.54, "lower_mark_eV": -8.4, "upper_mark_eV": -2.5}, "In 5p": {"electrons_per_atom": 0.7, "centre_eV": -3.92, "lower_mark_eV": -7.5, "upper_mark_eV": -1.7}, "As 4s": {"electrons_per_atom": 0.5, "centre_eV": -7.93, "lower_mark_eV": -9.1, "upper_mark_eV": -7.0}, "As 4p": {"electrons_per_atom": 1.2, "centre_eV": -4.2, "lower_mark_eV": -5.4, "upper_mark_eV": -2.6}, "O 2p": {"electrons_per_atom": 5.0, "centre_eV": -1.92, "lower_mark_eV": -5.3, "upper_mark_eV": -0.4}}, "shares_within_0.3_eV_of_the_valence_band_top_percent": {"O 2p": 98, "the rest": 2}, "shares_within_0.3_eV_of_the_conduction_band_bottom_percent": {"In 5s": 20, "O 2p": 18, "As 4s": 11, "As 4p": 2, "the rest": 49}, "shares_of_the_highest_filled_state_percent": {"O 2p": 99, "the rest": 1}, "shares_of_the_lowest_empty_state_percent": {"In 5s": 19, "O 2p": 15, "As 4s": 10, "As 4p": 2, "the rest": 54}}, "structure": {"cell": {"a": 9.386, "b": 5.705, "c": 7.985, "beta": 89.91}, "sites": [["K", "2a", 0, 0, 0], ["K", "4i", 0.3041, 0, 0.7822], ["In", "2c", 0, 0, 0.5], ["As", "4i", 0.3475, 0, 0.2974], ["O", "4i", 0.227, 0, 0.4535], ["O", "4i", 0.269, 0, 0.1104], ["O", "8j", 0.0441, 0.2589, 0.6931]], "relaxed_in": "r²SCAN", "starting_structure": "a calculated one, made by putting other elements into a structure from the Materials Project or the Crystallography Open Database and relaxing it with the learned potential PET-OMat"}, "ground_state": {"method": "r²SCAN", "program": "our DFT code", "energy_above_hull_meV_per_atom": 0, "magnetic_order": "none"}, "notes_on_the_results": {"notes": ["The highest energy at which K 3p holds most of the states is −11.08 eV, and the next band begins 2.25 eV above that.", "The rest of the states lies in shells that aren't named, such as most elements' outer s, or in no orbital, as between the atoms. At the conduction-band bottom it is so large that the named shells are a poor description. Most metals' empty p shells aren't projected on, so their neighbours' counts and shares take in part of that weight."]}, "run_times": {"this_property": ["Our DFT code, r²SCAN single point with density of states (14 atoms, 100 k-points, 1,008-point k-mesh for the density of states): 46 s on 16 vCPUs (Intel Xeon)."]}}